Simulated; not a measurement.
{"formula": "Rb3Bi3NpS8", "space_group": "R-3m", "property": "orbital make-up of the electronic states", "method": {"name": "r²SCAN+rVV10, with Löwdin's projections of the states", "program": "our DFT code", "known_error": "In our tests on 61 crystals, our DFT code and VASP agreed within 0.05 eV on a centre and 1 point on a share nine times in ten, but another choice of orbitals often changes a share by 10 to 60% of itself, and typically moves a centre by 0.1 eV, or by 0.3 for an early metal's d and 0.7 for a metal's p."}, "notes": ["Our DFT code projects the states on free atoms' orbitals, made orthogonal by Löwdin's method, and our own script averages over energy, so counts and shares are approximate.", "A shell's centre is the mean energy of the middle 80% of its filled states, over all its element's atoms, and its marks are the means around their 10% and 90% points. Its count includes its share of the bonds, so a formally empty shell has one too.", "Energies are from the valence-band top, and states are counted down to −12 eV, or −17 for Rb 4p, Bi 6s, Bi 6p, Np 6d and S 3p. A shell may have gaps between its marks, so its centre is a mean and needn't be a level. Weight in a distant band can pull a mark far out, and the centre too.", "In reality the 5f states of Np are much changed by spin–orbit coupling and by correlation, which are left out, so their figures are only a rough guide.", "The shares of the highest filled and the lowest empty state are means over any states that are degenerate with them. Those within 0.3 eV can differ, since a flatter band nearby can outweigh that state.", "The rest of the states lies in shells that aren't named, such as most elements' outer s, or in no orbital, as between the atoms. Most metals' empty p shells aren't projected on, so their neighbours' counts and shares take in part of that weight.", "The d shell of Np is wide enough to take in part of the neighbours' states, so its weight in the filled states can be too high.", "These states are calculated without spin–orbit coupling, which would split Bi 6p and Rb 4p.", "The remaining notes are on the crystal's structure and ground state.", "A partly filled 5f shell has several states in r²SCAN, and a calculation can end in one that is up to 0.1 eV per atom above the lowest, with another gap and another ranking of the magnetic orders.", "The ground state's moments on neptunium are the spins alone, without the orbital moments that spin–orbit coupling brings. The real moments on neptunium, and their order, may be quite different, or they may vanish.", "r²SCAN puts the filled 5f levels of neptunium too high and the empty ones too low, so the real gap may be much wider than r²SCAN's.", "With spin–orbit coupling a gap in r²SCAN+rVV10 is usually too narrow, so it needn't be nearer the real one than the gap without.", "r²SCAN+rVV10 can choose the wrong magnetic order, or give one to a crystal that really has none."], "caution": "The crystal's structure or ground state is in some doubt; see the notes after the results.", "values": {"filled_shells": {"Rb 4p": {"electrons_per_atom": 6.0, "centre_eV": -10.83, "lower_mark_eV": -11.2, "upper_mark_eV": -10.6}, "Bi 6s": {"electrons_per_atom": 2.0, "centre_eV": -9.91, "lower_mark_eV": -13.4, "upper_mark_eV": -2.6}, "Bi 6p": {"electrons_per_atom": 2.1, "centre_eV": null, "lower_mark_eV": null, "upper_mark_eV": -2.5}, "Np 6d": {"electrons_per_atom": 2.3, "centre_eV": null, "lower_mark_eV": null, "upper_mark_eV": -1.4}, "Np 5f": {"electrons_per_atom": 3.9, "centre_eV": -0.77, "lower_mark_eV": -1.8, "upper_mark_eV": -0.2}, "S 3p": {"electrons_per_atom": 4.8, "centre_eV": -2.15, "lower_mark_eV": -4.0, "upper_mark_eV": -1.0}}, "shares_within_0.3_eV_of_the_valence_band_top_percent": {"Np 5f": 54, "S 3p": 38, "Bi 6s": 4, "Bi 6p": 1, "Np 6d": 1, "the rest": 2}, "shares_within_0.3_eV_of_the_conduction_band_bottom_percent": {"Np 5f": 81, "S 3p": 13, "Bi 6p": 2, "the rest": 3}, "shares_of_the_highest_filled_state_percent": {"S 3p": 51, "Np 5f": 41, "Bi 6s": 6, "the rest": 2}, "shares_of_the_lowest_empty_state_percent": {"Np 5f": 80, "S 3p": 16, "Bi 6p": 1, "the rest": 4}}, "structure": {"cell": {"a": 8.164, "c": 23.319}, "sites": [["Rb", "9d", 0.5, 0, 0.5], ["Bi", "9e", 0.5, 0, 0], ["Np", "3a", 0, 0, 0], ["S", "6c", 0, 0, 0.2659], ["S", "18h", 0.1599, 0.8401, 0.0642]], "relaxed_in": "r²SCAN+rVV10", "starting_structure": "a calculated one from the Alexandria database"}, "ground_state": {"method": "r²SCAN+rVV10", "program": "our DFT code", "energy_above_hull_meV_per_atom": 0, "magnetic_order": "antiferromagnetic", "kind_of_order_is_decided_in_this_method": false}, "notes_on_the_results": {"notes": ["Part of Bi 6p lies far down, among the s bands, which pull its lower mark down to −11.9 eV, and can pull its centre too, which comes out at −4.34 eV, so neither is given as a value.", "Part of Np 6d lies far down, among the s bands, which pull its lower mark down to −12.4 eV, and can pull its centre too, which comes out at −4.51 eV, so neither is given as a value.", "The highest energy at which Rb 4p holds most of the states is −10.51 eV, and the next band begins 0.20 eV above that.", "The remaining notes are on the crystal's structure and ground state.", "The magnetic order is undecided, since the orders that were compared may have ended in different structures or states.", "The ground state's band edges weren't searched for again with spin–orbit coupling, so its gap with that may be too wide."]}, "run_times": {"this_property": ["Our DFT code, r²SCAN+rVV10 single point with density of states (30 atoms, 54 k-points, 405-point k-mesh for the density of states, spin-polarised): 15 min on 16 vCPUs (Intel Xeon)."]}}